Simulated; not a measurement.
{"formula": "Zn2TeSe", "space_group": "P-4m2", "property": "piezoelectric response", "method": {"name": "r²SCAN+rVV10, from the Berry phases and stresses of strained cells, the Born charges and the vibrations at Γ, at 0 K, with the response to a field in r²SCAN", "program": "dft", "known_error": "In our tests of r²SCAN on three crystals like wurtzite, d₃₃ was 2 to 20% from the measured one, and a soft crystal's coefficients, or those whose electrons' and atoms' parts largely cancel, can be much further off."}, "notes": ["The coefficients are the independent ones of one domain, in Voigt's notation, with x along a and y in the plane of a and b. e is for a held strain, and d for a free crystal.", "The values leave out spin–orbit coupling.", "The remaining notes are on the crystal's structure and ground state.", "The gap in r²SCAN+rVV10 is typically 20 to 30% too narrow, by our tests.", "With spin–orbit coupling a gap in r²SCAN+rVV10 is usually too narrow, so it needn't be nearer the real one than the gap without."], "caution": "Some of these results are doubtful; see the notes after them.", "values": {"largest_longitudinal_e_C_per_m2": 0.03, "largest_longitudinal_d_pC_per_N": 0.4, "largest_shear_d_pC_per_N": 0.8, "size_of_hydrostatic_d_pC_per_N": 0.0, "largest_longitudinal_g_mV_m_per_N": 4.1, "largest_thickness_coupling_k2_percent": 0.0, "largest_shear_thickness_coupling_k2_percent": 0.0, "largest_clamped_film_e31f_C_per_m2": 0.03, "largest_harvesting_figure_GPa": 0.0, "e_C_per_m2": {"e15": -0.02, "e31": -0.03}, "d_pC_per_N": {"d15": -0.5, "d31": -0.4}, "elastic_constants_GPa": {"C11": 103, "C12": 27.7, "C13": 47.8, "C33": 81.0, "C44": 36.5, "C66": 17.2}}, "structure": {"cell": {"a": 4.152, "c": 5.847}, "sites": [["Zn", "2g", 0, 0.5, 0.2686], ["Te", "1a", 0, 0, 0], ["Se", "1c", 0.5, 0.5, 0.5]], "relaxed_in": "r²SCAN+rVV10", "starting_structure": "an ordered model of a disordered alloy, made by putting other elements into a structure from the Materials Project or the Crystallography Open Database and relaxing it with the learned potential PET-OMat"}, "ground_state": {"method": "r²SCAN+rVV10", "program": "dft", "energy_above_hull_meV_per_atom": 25, "magnetic_order": "none"}, "notes_on_the_results": {"notes": ["The longitudinal e is largest in size along (x, y, z) = (0.82, 0.00, 0.58), at −0.03 C/m². Of that, −0.78 comes from the electrons with the atoms held, and +0.75 from the atoms' shifts.", "A plate's most nearly longitudinal thickness vibration has a coupling k² of under 0.1%, however the plate is cut. A shear thickness vibration's k² is under 0.1% in any cut.", "In a film that its substrate holds in the plane, the transverse coefficient e₃₁,f, which is the charge on its faces for a stretch in the plane, is up to 0.03 C/m² in size, with the film's normal along c. The harvesting figure e₃₁,f²/ε is under 0.1 GPa.", "In size, the largest longitudinal d is 0.4 pC/N, along (x, y, z) = (0.82, 0.00, 0.58). The largest voltage coefficient g of a plate with electrodes on its faces, which is d over the free crystal's permittivity, both along its normal, is 4.1 mV m/N, along (x, y, z) = (0.81, 0.00, 0.58). The largest shear coefficient of any cut is 0.8 pC/N in size, with the field along c, and the shear in the plane normal to the field. The crystal isn't polar, so an equal pressure on all sides gives no polarisation.", "No total e here reaches 0.1 C/m², and two programs' values can differ by 0.02 C/m², so e and the figures that follow from it are rough.", "The remaining notes are on the crystal's structure and ground state.", "Another structure of this formula, one from Alexandria in space group I-42d, lies 11 meV per atom below the crystal."]}, "run_times": {"this_property": ["r²SCAN+rVV10 finite-difference Γ-point phonons with their ground state (4 atoms, 216 k-points): 17 s on 16 vCPUs (AMD EPYC 9R45).", "r²SCAN DFPT permittivity and Born charges with their ground state (4 atoms, 216 k-points, 1,000-point k-mesh for the density and further k-points of its own for the field's response): 64 s on 4 vCPUs (AMD EPYC).", "r²SCAN+rVV10 single point with Berry-phase polarisation, 5 runs (4 atoms, 384 k-points): 21 to 41 s each on 4 vCPUs (Intel Xeon), summing to 2.6 min.", "Together these used 19 vCPU-minutes."]}}